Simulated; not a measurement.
{"formula": "K4HfO4", "space_group": "P-1", "property": "orbital make-up of the electronic states", "method": {"name": "r²SCAN, with Löwdin's projections of the states", "program": "our DFT code", "known_error": "In our tests on 61 crystals, our DFT code and VASP agreed within 0.05 eV on a centre and 1 point on a share nine times in ten, but another choice of orbitals often changes a share by 10 to 60% of itself, and typically moves a centre by 0.1 eV, or by 0.3 for an early metal's d and 0.7 for a metal's p."}, "notes": ["Our DFT code projects the states on free atoms' orbitals, made orthogonal by Löwdin's method, and our own script averages over energy, so counts and shares are approximate.", "A shell's centre is the mean energy of the middle 80% of its filled states, over all its element's atoms, and its marks are the means around their 10% and 90% points. Its count includes its share of the bonds, so a formally empty shell has one too.", "What a shell has below the lowest energy that is counted, as in the 2s bands of N, O and F, is left out, so its count can be short.", "Energies are from the valence-band top, and states are counted down to −12 eV, or −17 for K 3p. A shell may have gaps between its marks, so its centre is a mean and needn't be a level. Weight in a distant band can pull a mark far out, and the centre too.", "The shares of the highest filled and the lowest empty state are means over any states that are degenerate with them. Those within 0.3 eV can differ, since a flatter band nearby can outweigh that state.", "These states are calculated without spin–orbit coupling, which would split Hf 5d.", "The remaining notes are on the crystal's structure and ground state.", "The gap in r²SCAN is typically 20 to 30% too narrow, by our tests."], "caution": "Some of these results are doubtful; see the notes after them.", "structure": {"cell": {"a": 6.534, "b": 6.528, "c": 9.774, "alpha": 71.92, "beta": 80.25, "gamma": 67.09}, "sites": [["K", "2i", 0.2245, 0.4582, 0.114], ["K", "2i", 0.2391, 0.2603, 0.523], ["K", "2i", 0.2656, 0.9059, 0.329], ["K", "2i", 0.2724, 0.0145, 0.941], ["Hf", "2i", 0.2791, 0.6548, 0.7449], ["O", "2i", 0.0371, 0.7924, 0.8746], ["O", "2i", 0.145, 0.6565, 0.5799], ["O", "2i", 0.4584, 0.3443, 0.8557], ["O", "2i", 0.466, 0.8439, 0.6933]], "relaxed_in": "r²SCAN", "starting_structure": "a calculated one from the Materials Project"}, "values": {"filled_shells": {"K 3p": {"electrons_per_atom": 6.0, "centre_eV": -12.21, "lower_mark_eV": -12.5, "upper_mark_eV": -11.9}, "Hf 5d": {"electrons_per_atom": 2.0, "centre_eV": -1.46, "lower_mark_eV": -1.7, "upper_mark_eV": -1.3}, "O 2p": {"electrons_per_atom": 5.1, "centre_eV": -0.85, "lower_mark_eV": -1.6, "upper_mark_eV": -0.1}}, "shares_within_0.3_eV_of_the_valence_band_top_percent": {"O 2p": 96, "the rest": 4}, "shares_within_0.3_eV_of_the_conduction_band_bottom_percent": {"O 2p": 2, "Hf 5d": 1, "the rest": 97}, "shares_of_the_highest_filled_state_percent": {"O 2p": 97, "the rest": 3}, "shares_of_the_lowest_empty_state_percent": {"the rest": 99}}, "ground_state": {"method": "r²SCAN", "program": "our DFT code", "energy_above_hull_meV_per_atom": 0, "magnetic_order": "none"}, "notes_on_the_results": {"notes": ["The highest energy at which K 3p holds most of the states is −11.81 eV, and the next band begins 3.05 eV above that.", "The rest of the states lies in shells that aren't named, such as most elements' outer s, or in no orbital, as between the atoms. At the conduction-band bottom it is so large that the named shells are a poor description. Most metals' empty p shells aren't projected on, so their neighbours' counts and shares take in part of that weight."]}, "run_times": {"this_property": ["Our DFT code, r²SCAN single point with density of states (18 atoms, 60 k-points, 540-point k-mesh for the density of states): 96 s on 16 vCPUs (Intel Xeon)."]}}